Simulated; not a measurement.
{"formula": "Mo2Mn4Al3C3", "space_group": "C2/c", "property": "plasma frequency and Fermi velocity", "method": {"name": "r²SCAN", "program": "The DFT code and BoltzTraP2 26.3.1", "known_error": "In our tests on 28 metals, its plasma frequencies missed the measured ones by 13% in the median and were mostly too high, most of all in the magnets Fe and FeSn, at 1.7 and 2.6 times the measured."}, "notes": ["BoltzTraP2 interpolated the bands from 1587 irreducible k-points. The sums over the Fermi surface are at 300 K, without spin–orbit coupling. The plasma frequency is Drude's, unscreened. All electrons are taken to have one mean free path λ, which isn't calculated. Correlations that make electrons heavier are left out.", "These are the figures of the magnetic order that is given, and can change much with that order.", "The remaining notes are on the crystal's structure and ground state.", "r²SCAN can give a metal moments that are too large, or that the real one lacks, and can choose the wrong order."], "caution": "The crystal's structure or ground state is in some doubt; see the notes after the results.", "structure": {"cell": {"a": 8.726, "b": 5.085, "c": 13.201, "beta": 102.7}, "sites": [["Mo", "8f", 0.0531, 0.0842, 0.905], ["Mn", "8f", 0.1108, 0.4168, 0.0849], ["Mn", "8f", 0.2224, 0.4166, 0.4152], ["Al", "4e", 0, 0.5366, 0.25], ["Al", "8f", 0.1899, 0.1094, 0.2501], ["C", "4c", 0.25, 0.25, 0], ["C", "8f", 0.0843, 0.2518, 0.4999]], "relaxed_in": "r²SCAN", "starting_structure": "a calculated one from the Open Quantum Materials Database"}, "values": {"plasma_frequency_eV": 2.06, "rms_fermi_velocity_1e5_m_per_s": 1.84, "resistivity_times_mean_free_path_1e-16_ohm_m2": 23.9, "lowest_plasma_frequency_eV": 1.74, "highest_plasma_frequency_eV": 2.25, "resistivity_times_mean_free_path_along_best_axis_1e-16_ohm_m2": 19.9, "resistivity_times_mean_free_path_along_worst_axis_1e-16_ohm_m2": 30.7, "spin_polarisation_of_current_percent": 1}, "ground_state": {"method": "r²SCAN", "program": "dft", "energy_above_hull_meV_per_atom": 67, "magnetic_order": "ferrimagnetic"}, "notes_on_the_results": {"notes": ["The plasma frequency is 2.25 eV along b, 2.14 at 6° from a and 1.74 at 6° from the normal to the ab plane, with a root mean square of 2.06.", "The resistivity times λ is 19.9 × 10⁻¹⁶ Ω m² along b, 23.3 at 9° from a and 30.7 at 9° from the normal to the ab plane, with a harmonic mean of 23.9.", "The mean plasma frequency is 1.46 eV for the majority spin and 1.45 eV for the minority spin, which add in squares. In these sums the two spins have 0.30 and 0.27 states per eV and atom, with root-mean-square velocities of 1.81 and 1.89 × 10⁵ m/s. With one relaxation time, the current's spin polarisation is 1%, in favour of the majority spin.", "The remaining notes are on the crystal's structure and ground state.", "Its opposed Mn moments are equal, as in an antiferromagnet, and it counts as ferrimagnetic only because no symmetry relates their sites.", "Against the structure on which the magnetic orders were first compared, the lowest one's relaxation strains the crystal by up to 1.1% and shifts atoms by up to 0.10 Å."]}, "run_times": {"this_property": ["r²SCAN single point with band energies, 11 runs (24 atoms, 300 k-points, spin-polarised): from 43 s (bands at 219 k-points) to 3.2 min (bands at 262 k-points) on 16 vCPUs, summing to 22 min.", "BoltzTraP2, band interpolation and Boltzmann transport, 4 runs (24 atoms, 20 bands): from 8 s (70 irreducible k-points) to 28 s (1,587 irreducible k-points) on 4 vCPUs (AMD EPYC), summing to 56 s.", "Together these used 6.0 vCPU-hours."]}}